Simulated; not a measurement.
{"formula": "C13H9ClCu2N4", "space_group": "P-1", "property": "spin–orbit splittings at the band edges", "method": {"name": "r²SCAN with spin–orbit coupling", "program": "dft", "known_error": "In our tests on 11 semiconductors with no atom heavier than tellurium, r²SCAN's split-off energies were typically 5% under the measured ones (in Carrier and Wei, arXiv:cond-mat/0403409), while its gaps are usually too narrow, and its spin splittings have had only one test against measurement (Sakano et al., arXiv:1205.3005)."}, "notes": ["The bands, and so the gap, were made self-consistent with spin–orbit coupling, with no atom moved.", "The crystal has an inversion, which with time reversal keeps every level twofold, so no band's spins are split.", "Coordinates of k are in the reciprocal axes of the conventional cell.", "The remaining notes are on the crystal's structure and ground state.", "r²SCAN binds monovalent Cu in halides too weakly against divalent Cu and the metal, by 0.3 to 0.5 eV for each Cu atom in our tests against measurement. So it makes the real CuCl, CuBr and CuI unstable, and halides with less Cu too stable.", "r²SCAN+rVV10 puts Cu's and Ag's filled d levels too high, so such a compound's gap is typically 0.6 to 1.1 eV too narrow, and can close."], "values": {"r²SCAN_gap_without_the_coupling_eV": 1.57, "r²SCAN_gap_with_the_coupling_eV": 1.55, "valence_top_at": "zone-boundary point k = (0.5, 0, 0)", "conduction_bottom_at": "Γ", "valence_spin_splitting_meV": 0, "valence_spin_splitting_coefficient_α_eV_Å": 0, "conduction_spin_splitting_meV": 0, "conduction_spin_splitting_coefficient_α_eV_Å": 0}, "structure": {"cell": {"a": 8.542, "b": 9.174, "c": 9.701, "alpha": 62.84, "beta": 73.49, "gamma": 65.86}, "sites": [["Cu", "2i", 0.2274, 0.1952, 0.0833], ["Cu", "2i", 0.2369, 0.0205, 0.4602], ["C", "2i", 0.1275, 0.2479, 0.6659], ["C", "2i", 0.131, 0.201, 0.8222], ["C", "2i", 0.1785, 0.6027, 0.8651], ["C", "2i", 0.1868, 0.7191, 0.7119], ["C", "2i", 0.2552, 0.483, 0.1352], ["C", "2i", 0.2563, 0.3569, 0.3904], ["C", "2i", 0.2562, 0.3088, 0.5556], ["C", "2i", 0.258, 0.6024, 0.9731], ["C", "2i", 0.2785, 0.5026, 0.262], ["C", "2i", 0.341, 0.7261, 0.9173], ["C", "2i", 0.3445, 0.8374, 0.7626], ["C", "2i", 0.3796, 0.2679, 0.769], ["C", "2i", 0.3854, 0.3171, 0.6107], ["N", "2i", 0.2259, 0.3306, 0.186], ["N", "2i", 0.2259, 0.254, 0.3428], ["N", "2i", 0.2539, 0.212, 0.8752], ["N", "2i", 0.2681, 0.8364, 0.6591], ["H", "2i", 0.0248, 0.2365, 0.631], ["H", "2i", 0.0325, 0.1533, 0.9097], ["H", "2i", 0.1101, 0.5124, 0.8998], ["H", "2i", 0.1241, 0.7224, 0.6271], ["H", "2i", 0.2935, 0.6135, 0.2628], ["H", "2i", 0.4063, 0.7338, 0.9934], ["H", "2i", 0.4115, 0.9312, 0.7174], ["H", "2i", 0.4793, 0.2717, 0.8141], ["H", "2i", 0.4925, 0.3564, 0.5318], ["Cl", "2i", 0.1862, 0.9405, 0.2783]], "relaxed_in": "r²SCAN+rVV10", "starting_structure": "a measured one from the Crystallography Open Database"}, "ground_state": {"method": "r²SCAN+rVV10", "program": "dft", "energy_above_hull_meV_per_atom": 244, "magnetic_order": "none"}, "notes_on_the_results": {"notes": ["Without the coupling, neither edge is a threefold level that lies clear of the other bands, so no split-off energy is given.", "The remaining notes are on the crystal's structure and ground state.", "Its volume ends 6% smaller than in the measured structure from which it began. The calculation leaves out thermal and zero-point expansion."]}, "run_times": {"this_property": ["r²SCAN single point, 2 runs (58 atoms): 21 s (3×3×3 k-mesh) and 27 s (64 k-points) on 16 vCPUs.", "r²SCAN single point with band energies, 2 runs (58 atoms, 3×3×3 k-mesh): 19 s (bands at 29 k-points) and 37 s (bands at 96 k-points) on 16 vCPUs (AMD EPYC).", "r²SCAN+SOC single point with band energies (58 atoms, 3×3×3 k-mesh, with a search for the band edges over many further k-points): 53 s on 16 vCPUs (AMD EPYC).", "Together these used 42 vCPU-minutes."]}}